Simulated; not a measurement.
{"formula": "VMo2S4", "space_group": "C2/m", "property": "magnetic ordering temperature, exchange couplings and magnons", "method": {"name": "r²SCAN linear response, with a classical Monte Carlo", "program": "The DFT code and UppASD 6.0.2"}, "notes": ["The spins are turned slightly, with all the electrons free to relax, and the energy is mapped on E = −Σ J e·e over pairs of unit vectors, so a positive J favours parallel spins.", "The Curie–Weiss temperature is much rougher than an ordering temperature, and can have the wrong sign where couplings compete.", "A coupling's neighbours are the number of such pairs that an atom of its first site has, on average.", "The remaining notes are on the crystal's structure and ground state.", "r²SCAN can choose the wrong magnetic order, or give one to a crystal that really has none."], "caution": "Some of these results are doubtful; see the notes after them.", "structure": {"cell": {"a": 13.026, "b": 3.256, "c": 5.961, "beta": 113.73}, "sites": [["V", "2a", 0, 0, 0], ["Mo", "4i", 0.2571, 0, 0.3154], ["S", "4i", 0.1087, 0, 0.4483], ["S", "4i", 0.3616, 0, 0.0229]], "relaxed_in": "r²SCAN", "starting_structure": "a measured one from the Crystallography Open Database"}, "values": {"neel_temperature_K": null, "mean_field_temperature_K": null, "curie_weiss_temperature_K": -409, "model_keeps_the_order": null, "magnon_bandwidth_meV": null, "mean_spins_with_what_they_induce_μB": {"V": 2.6, "Mo": 0.41}, "chief_couplings": [{"pair": "Mo–Mo", "distance_Å": 2.8, "neighbours": 2, "spins": "half opposed", "J_meV": -19.4}, {"pair": "Mo–Mo", "distance_Å": 3.26, "neighbours": 2, "spins": "opposed", "J_meV": -17.6}, {"pair": "Mo–Mo", "distance_Å": 4.03, "neighbours": 2, "spins": "half opposed", "J_meV": 0.39}, {"pair": "Mo–Mo", "distance_Å": 5.39, "neighbours": 1, "spins": "opposed", "J_meV": -10.9}, {"pair": "Mo–Mo", "distance_Å": 5.39, "neighbours": 1, "spins": "parallel", "J_meV": -1.2}, {"pair": "V–Mo", "distance_Å": 3.11, "neighbours": 2, "spins": "opposed", "J_meV": -6.7}, {"pair": "V–Mo", "distance_Å": 4.35, "neighbours": 2, "spins": "parallel", "J_meV": 10.1}, {"pair": "V–Mo", "distance_Å": 4.35, "neighbours": 2, "spins": "opposed", "J_meV": 5.5}, {"pair": "V–V", "distance_Å": 3.26, "neighbours": 2, "spins": "opposed", "J_meV": -61.5}]}, "ground_state": {"method": "r²SCAN", "program": "dft", "energy_above_hull_meV_per_atom": 21, "magnetic_order": "antiferromagnetic"}, "notes_on_the_results": {"notes": ["In this calculation it is an insulator, with a gap of 0.12 eV. That is judged on a k-mesh, between whose points so narrow a gap may close. The couplings are from the second of two responses, since the first showed spins that the preliminary run lacked.", "All of one atom's couplings add up to: V +166, Mo +62.1 meV. In such a sum each counts as positive where it favours this order. The model fades them out between 7 and 14 Å, and each sum is of the faded ones, though the chief couplings are given whole. Pairs that the crystal's symmetry relates have different couplings in this order, which no Heisenberg model on a rigid lattice would give. One cause may be that the order strains the cell, so that the pairs' lengths differ from those listed by up to 0.02 Å. The couplings are therefore averaged for all but the magnons, and then add up to: V +161, Mo +46.4 meV. In the model, parallel spins lie 77 meV per spin above this order, with the structure held.", "Cooled in UppASD, the model ends in a collinear state that may be only another domain of the calculated order, 0.15 meV per spin below this order. That gain is 0.3% of the cooled state's energy. In that state the Mo–Mo pairs at 2.80 Å that are opposed in this order have a mean cosine of 0.00, and the Mo–Mo pairs at 2.80 Å that are parallel in this order have a mean cosine of 0.00.", "In a classical Monte Carlo (UppASD) the cooled state orders at 149 K, against 544 K in mean field. Since that state may not be the calculated order, neither of its temperatures is given as a value. In one direction its order has next to no stiffness, since its layers or chains are hardly coupled or since couplings cancel, and a lone layer or chain of such spins never quite orders. So the Monte Carlo's figure is only an estimate: the temperature at which the order spreads across the finite sample that was simulated, or across one of its layers. Whether and where the real crystal orders would depend on its anisotropy and on quantum fluctuations, which are left out.", "The response is on a k-mesh of 462 points, with a smearing of 0.1 eV. The DFT code warned that this smearing is too wide for a gap on that mesh, so the couplings may be far from those at 0 K.", "With the same couplings, quantum spins that all had one S would have mean-field and Curie–Weiss temperatures (S + 1)/S times as large as these classical ones. But the model's moments differ in size, and if the real spins do too, no such factor holds.", "The remaining notes are on the crystal's structure and ground state.", "In its magnetic order, a distortion strains the crystal by up to 0.2%, which is averaged out in the structure that is given.", "Calculated moments can open a gap as narrow as this crystal's in one that is really a metal, as r²SCAN's do in TaSe₂, though a real gap may also be wider."]}, "run_times": {"this_property": ["r²SCAN single point (14 atoms, 64 k-points, spin-polarised, light settings): 17 s on 16 vCPUs (AMD EPYC).", "r²SCAN single point with exchange couplings (14 atoms, 462 k-points, spin-polarised): 63 min on 16 vCPUs (AMD EPYC).", "r²SCAN single point with exchange couplings (14 atoms, 462 k-points, spin-polarised): 14 min on 16 vCPUs (Intel Xeon).", "UppASD, classical Heisenberg Monte Carlo temperature scan with the model's ground state and spin waves (6 spins and 884 couplings per cell, supercells of some thousands of spins): 6.5 min on 2 vCPUs (Intel Xeon).", "Together these used 21 vCPU-hours."]}}